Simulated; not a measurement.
{"formula": "ScInSe3", "space_group": "Cmc2_1", "property": "lattice thermal conductivity", "of": {"temperature_K": 300}, "method": {"name": "harmonic phonons by finite displacements in r²SCAN+rVV10", "program": "Our DFT code for the forces and phonopy 4.13 for the interpolation, with our own scripts for the force constants and sums", "known_error": "In our tests of r²SCAN, 11 of 136 crystals with a measured structure had an imaginary mode, and in 7 crystals whose lowest mode was at 20i to 73i cm⁻¹, VASP's lay within 9 cm⁻¹ of it."}, "notes": ["Wavevectors q are in the reciprocal axes of the conventional cell. After ≡ comes the shortest equivalent one."], "caution": "The crystal's structure or ground state is in some doubt; see the notes after the results.", "structure": {"cell": {"a": 3.884, "b": 19.191, "c": 6.852}, "sites": [["Sc", "4a", 0, 0.1662, 0], ["In", "4a", 0, 0.3608, 0.0144], ["Se", "4a", 0, 0.0838, 0.3145], ["Se", "4a", 0, 0.2454, 0.6566], ["Se", "4a", 0, 0.4135, 0.3617]], "relaxed_in": "r²SCAN+rVV10", "starting_structure": "a calculated one from the Alexandria database"}, "values": {"conductivity_W_per_m_K": null}, "ground_state": {"method": "r²SCAN+rVV10", "program": "our DFT code", "energy_above_hull_meV_per_atom": 62, "magnetic_order": "none"}, "notes_on_the_results": {"notes": ["No conductivity was calculated, since the Boltzmann equation needs every phonon to be real.", "There are imaginary modes at 1 of the 6 wavevectors that were calculated. The lowest calculated mode is 12i cm⁻¹ at the zone-boundary point q = (1, 0, 0) ≡ (0, 1, 0). It has 60% of its kinetic energy on Se, 29% on In and 11% on Sc, and moves the atoms mostly along c. So the crystal would probably distort at 0 K, unless zero-point motion prevents it. Heat can make such a structure stable, which harmonic phonons can't show.", "The remaining notes are on the crystal's structure and ground state.", "At its size, the gap in r²SCAN+rVV10 is typically 20 to 40% too narrow, by our tests, and can be under half the real one."]}, "run_times": {"this_property": ["Our DFT code, r²SCAN+rVV10 single point, 81 runs: from 24 s (10 atoms, 256 k-points) to 99 s (20 atoms, 128 k-points) on 16 vCPUs (AMD EPYC), summing to 77 min.", "Our DFT code, r²SCAN DFPT permittivity and Born charges with their ground state (10 atoms, 135 k-points, further k-points of its own for the field's response): 49 s on 16 vCPUs (Intel Xeon).", "phonopy, phonon spectrum and thermal properties from given force constants (10 atoms): 3 s on 4 vCPUs (AMD EPYC).", "phonopy, phonon density of states from given force constants (10 atoms): 2 s on 4 vCPUs (AMD EPYC).", "Together these used 21 vCPU-hours."]}}